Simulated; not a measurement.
{"formula": "BaP", "space_group": "P-62m", "property": "phonon spectrum", "method": {"name": "harmonic phonons by finite displacements in r²SCAN+rVV10", "program": "The DFT code for the forces and phonopy 4.13 for the interpolation, with our own scripts for the force constants and sums", "known_error": "In our tests of r²SCAN on insulators without moments, the highest optical frequency at Γ, without any longitudinal shift, was typically 1.3% from the measured one (91 crystals) and the entropy at 298 K 1.2% (62), with nine in ten within about 6 and 4%, but one soft polar mode was 30% too low."}, "notes": ["The force constants are from frozen waves at 4 distinct wavevectors, on a superlattice that is at least 12 Å across.", "The LO–TO splitting is from Born charges and ε∞ found by perturbation theory with r²SCAN.", "The sums over the modes are given whether or not the crystal survives to each temperature, and leave out anharmonicity and thermal expansion.", "An instability between the calculated wavevectors could be missed, as could a weak one to a uniform strain.", "The Debye temperature is that of a Debye spectrum with the same mean frequency, and can lie far from the usual one, which rests on the sound waves.", "The dispersion's lines are in the reciprocal axes of the conventional cell, and run from Γ up to the wave that doubles the primitive cell. A point with * is interpolated, which is least sure for the lowest branches, and can make a real mode imaginary. At ζ = 0 the longitudinal modes have their shift for that direction."], "caution": "The crystal's structure or ground state is in some doubt; see the notes after the results.", "structure": {"cell": {"a": 8.471, "c": 6.382}, "sites": [["Ba", "3f", 0.3006, 0, 0], ["Ba", "3g", 0.6375, 0, 0.5], ["P", "2e", 0, 0, 0.3252], ["P", "4h", "1/3", "2/3", 0.1799]], "relaxed_in": "r²SCAN+rVV10", "starting_structure": "a calculated one from the Open Quantum Materials Database"}, "values": {"has_imaginary_modes": false, "highest_frequency_cm-1": 438, "optical_frequencies_at_gamma_cm-1": [73, 73, 78, 78, 78, 78, 80, 84, 93, 93, 95, 95, 109, 117, 119, 127, 129, 138, 138, 156, 179, 179, 184, 184, 189, 189, 199, 199, 204, 204, 367, 373, 437], "frequencies_at_zone_boundary_cm-1": {"M": [46, 46, 49, 53, 58, 71, 72, 75, 78, 79, 82, 85, 92, 94, 95, 96, 96, 124, 128, 129, 139, 140, 156, 180, 182, 184, 184, 185, 188, 193, 214, 224, 232, 369, 371, 437], "L": [48, 57, 60, 62, 66, 66, 67, 68, 71, 72, 73, 74, 93, 98, 99, 109, 110, 116, 149, 152, 153, 157, 172, 182, 184, 186, 192, 195, 197, 199, 201, 204, 208, 371, 373, 438], "A": [55, 55, 58, 58, 68, 68, 69, 69, 80, 87, 90, 90, 91, 91, 91, 92, 99, 107, 139, 152, 152, 178, 178, 180, 182, 184, 184, 193, 193, 201, 201, 207, 207, 370, 375, 438]}, "dispersion_cm-1": {"(ζ, 0, 0)": {"ζ = 0": [0, 0, 0, 73, 73, 78, 78, 78, 79, 80, 84, 93, 93, 95, 96, 109, 117, 119, 127, 129, 138, 138, 156, 179, 179, 184, 189, 189, 194, 199, 203, 204, 243, 367, 373, 437], "ζ = 1/4*": [22, 26, 42, 67, 71, 74, 75, 75, 80, 81, 82, 83, 88, 93, 96, 105, 112, 121, 127, 129, 139, 140, 156, 179, 180, 183, 188, 189, 189, 195, 210, 212, 239, 368, 373, 437], "ζ = 1/2": [46, 46, 49, 53, 58, 71, 72, 75, 78, 79, 82, 85, 92, 94, 95, 96, 96, 124, 128, 129, 139, 140, 156, 180, 182, 184, 184, 185, 188, 193, 214, 224, 232, 369, 371, 437]}, "(ζ, ζ, 0)": {"ζ = 0": [0, 0, 0, 73, 73, 78, 78, 78, 79, 80, 84, 93, 93, 95, 96, 109, 117, 119, 127, 129, 138, 138, 156, 179, 179, 184, 189, 189, 194, 199, 203, 204, 243, 367, 373, 437], "ζ = 1/3*": [41, 46, 46, 51, 57, 57, 74, 79, 79, 88, 88, 89, 89, 90, 92, 99, 106, 106, 128, 128, 140, 140, 156, 181, 184, 184, 185, 185, 187, 191, 222, 222, 228, 370, 370, 437], "ζ = 1/2": [46, 46, 49, 53, 58, 71, 72, 75, 78, 79, 82, 85, 92, 94, 95, 96, 96, 124, 128, 129, 139, 140, 156, 180, 182, 184, 184, 185, 188, 193, 214, 224, 232, 369, 371, 437]}, "(0, 0, ζ)": {"ζ = 0": [0, 0, 0, 73, 73, 78, 78, 78, 78, 80, 84, 93, 93, 95, 95, 110, 117, 119, 129, 138, 138, 146, 179, 179, 184, 184, 189, 189, 199, 199, 201, 204, 204, 367, 373, 437], "ζ = 1/4*": [31, 31, 50, 68, 68, 71, 71, 78, 78, 79, 86, 91, 91, 93, 93, 106, 112, 113, 135, 145, 145, 158, 179, 179, 183, 183, 192, 192, 197, 200, 200, 205, 205, 368, 374, 437], "ζ = 1/2": [55, 55, 58, 58, 68, 68, 69, 69, 80, 87, 90, 90, 91, 91, 91, 92, 99, 107, 139, 152, 152, 178, 178, 180, 182, 184, 184, 193, 193, 201, 201, 207, 207, 370, 375, 438]}}, "density_of_states": {"bin_width_cm-1": 25, "percent_of_modes": [0, 4, 18, 19, 8, 8, 5, 19, 8, 1, 0, 0, 0, 0, 6, 0, 0, 3]}, "mean_frequency_cm-1": 147, "mean_frequency_by_element_cm-1": {"Ba": 87, "P": 206}, "debye_temperature_of_the_mean_frequency_K": 281, "widest_gap_cm-1": 124, "branch_groups": [{"branches": 33, "range_cm-1": [0, 243], "kinetic_energy_percent": {"Ba": 55, "P": 45}}, {"branches": 2, "range_cm-1": [367, 375], "kinetic_energy_percent": {"P": 100}}, {"branches": 1, "range_cm-1": [437, 438], "kinetic_energy_percent": {"P": 100}}], "zero_point_energy_meV_per_atom": 27.3, "vibrational_free_energy_meV_per_atom": {"50 K": 26, "100 K": 21, "200 K": -3, "298 K": -38, "600 K": -188, "1000 K": -447}, "vibrational_entropy_J_per_K_mol_atoms": {"50 K": 5.8, "100 K": 15.5, "200 K": 29.5, "298 K": 38.7, "600 K": 55.6, "1000 K": 68.2}, "isochoric_heat_capacity_J_per_K_mol_atoms": {"50 K": 10.1, "100 K": 17.6, "200 K": 22.3, "298 K": 23.6, "600 K": 24.6, "1000 K": 24.8}, "isochoric_specific_heat_at_298_K_J_per_g_K": 0.281, "mean_on_site_force_constant_N_per_m": {"Ba": 72, "P": 93}, "rms_displacement_along_one_axis_at_298_K_Å": {"Ba": 0.107, "P": 0.114}, "rms_displacement_along_one_axis_at_0_K_Å": {"Ba": 0.041, "P": 0.058}, "rms_displacement_by_axis_at_298_K_Å": {"Ba": {"c": 0.109, "perpendicular to c": 0.107}, "P": {"c": 0.104, "perpendicular to c": 0.119}}}, "ground_state": {"method": "r²SCAN+rVV10", "program": "dft", "energy_above_hull_meV_per_atom": 3, "magnetic_order": "none"}, "notes_on_the_results": {"notes": ["The optical frequencies at Γ are without the shift of the longitudinal modes, which takes none above the highest.", "The zone's boundary is listed only where a wave doubles the cell. The softest mode there has 83% of its kinetic energy on Ba and 17% on P, and moves the atoms mostly perpendicular to c. Ba moves furthest.", "The remaining notes are on the crystal's structure and ground state.", "At its size, the gap in r²SCAN+rVV10 is typically 20 to 40% too narrow, by our tests, and can be under half the real one."]}, "run_times": {"this_property": ["r²SCAN+rVV10 single point, 34 runs: from 12 s (12 atoms, 288 k-points) to 75 s (24 atoms, 144 k-points) on 16 vCPUs (AMD EPYC), summing to 30 min.", "r²SCAN DFPT permittivity and Born charges with their ground state (12 atoms, 80 k-points, further k-points of its own for the field's response): 26 s on 16 vCPUs (AMD EPYC).", "phonopy, phonon spectrum and thermal properties from given force constants (12 atoms): 2 s on 4 vCPUs (AMD EPYC).", "phonopy, phonon density of states from given force constants (12 atoms): 2 s on 4 vCPUs (AMD EPYC).", "phonopy, phonon dispersion from given force constants (12 atoms): 1 s on 4 vCPUs (AMD EPYC).", "Together these used 8.1 vCPU-hours."]}}